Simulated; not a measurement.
{"formula": "Rh3B", "space_group": "Imm2", "property": "optical response and colour of a metal", "method": {"name": "r²SCAN", "program": "dft", "known_error": "In our tests on 21 metals, its reflectance near 633 nm missed the measured one by 4 percentage points in the median, but by 19 to 28 in copper, TiN and AuAl₂, and in an earlier test by 38 in VN."}, "notes": ["The spectrum is that of independent particles, without local fields or spin–orbit coupling. The free electrons' damping isn't calculated, but taken as 0.1 eV. The transitions between bands are smeared by 0.1 eV, and their lifetimes, which would smooth peaks and dips, are left out.", "A reflectance is a flat surface's at normal incidence, and the colour is that of its mirror reflection in daylight. They and ε are means over polarisations. The film is free-standing and has that mean ε, and the sunlight is AM1.5G. The sphere is far smaller than the wavelength, and a value for a range is a mean over photon energy.", "These are the figures of the magnetic order that is given, and can change much with that order. The plasma energy and colour can be far off if the moments are false.", "The lowest plasmon is taken as the first energy at which ε₁ rises through zero with an ε₂ under 2, or under 5 if that zero is sharp. The strongest peak of energy loss can lie far higher. Over 8 eV ε₁ often grazes zero, so the plasmon can be many eV wide, and another zero could have counted. Its energy hasn't been tested against measurement."], "caution": "The crystal's structure or ground state is in some doubt; see the notes after the results.", "structure": {"cell": {"a": 2.773, "b": 7.572, "c": 4.638}, "sites": [["Rh", "2a", 0, 0, 0], ["Rh", "4d", 0, 0.1865, 0.4869], ["B", "2b", 0, 0.5, 0.1591]], "relaxed_in": "r²SCAN", "starting_structure": "a calculated one from the Alexandria database"}, "values": {"unscreened_plasma_energy_of_free_electrons_eV": 5.24, "least_unscreened_plasma_energy_over_polarisations_eV": 4.18, "polarisation_of_plasmon_and_onset": "along a", "lowest_plasmon_eV": 12.88, "interband_onset_eV": null, "reflectance_percent": {"450 nm": 67, "550 nm": 67, "633 nm": 67, "650 nm": 68}, "permittivity_at_633_nm": {"ε1": -12, "ε2": 26}, "interband_ε2": {"0.5 eV": 160, "0.75 eV": 95, "1 eV": 63, "1.25 eV": 42, "1.5 eV": 30, "2 eV": 26, "3 eV": 13, "5 eV": 6.3}, "plasmonic_quality_−ε1/ε2_at_633_nm": 0.45, "colour_CIELAB": {"L*": 85, "a*": 0, "b*": 0, "C*": 0}, "sunlight_absorbed_by_an_opaque_piece_percent": 27, "daylight_through_a_10_nm_film_percent": 16, "width_of_hyperbolic_range_eV": 0.0, "absorption_of_a_small_sphere_in_water_um2_per_um3": {"400 to 700 nm": 12, "700 to 1350 nm": 2.9}, "mean_interband_ε2_from_800_to_2500_nm": 71}, "ground_state": {"method": "r²SCAN", "program": "dft", "energy_above_hull_meV_per_atom": 62, "magnetic_order": "ferromagnetic", "kind_of_order_is_decided_in_this_method": false}, "notes_on_the_results": {"notes": ["The free electrons' plasma energy is 5.24 eV (6.5 along a, 4.2 along b and 4.7 along c). The plasmon is given for light polarised along a, where the crystal conducts best. That polarisation's ε₁ first rises through zero at 8.03 eV, but with an ε₂ of 3.2 that is too damped to count as a plasmon. With such a loss a zero counts only if its width is under a fifth of its energy, and this one's width is 2.63 eV. The lowest zero that is sharp, or has little loss, is the plasmon at 12.88 eV.", "For light polarised along a, the ε₂ of the transitions between bands is already over 1 at 0.3 eV, the lowest energy that is looked at, so no onset is given. A clear window, in which it stays under 1 just above the plasmon, is looked for only where the plasmon lies under 5 eV.", "The absorption of a small sphere of it in water has no strong, clear peak between 0.5 and 5 eV, but rises to 77 μm² per μm³ by 5 eV. The sphere's plasmon needs ε₁ near −3.5 and a small ε₂.", "From 6.14 eV to 7.16 eV, ε₁ is negative for one polarisation and positive for another, and that is the widest of several such stretches. But to count as hyperbolic it has to be larger in size than ε₂ in both, and no such range is 0.05 eV wide. Within that stretch it comes nearest at 6.92 eV, where ε is −1.6 + 4.6i along a, 0.55 + 6.1i along b and −0.96 + 6.6i along c.", "The remaining notes are on the crystal's structure and ground state.", "Another structure of this formula, one built by analogy with a form of Co₃B, in space group Pnma, lies 27 meV per atom below the crystal.", "The magnetic order is undecided, since the lowest states are too close to rank with confidence. DFT often gives a metal weak moments that the real one lacks, so this one's may not be real."]}, "run_times": {"this_property": ["r²SCAN single point with independent-particle optics (4 atoms, 4,320 k-points, 2,160-point k-mesh for the optics, 62 bands, k·p interpolation between the k-points, spin-polarised): 69 s on 16 vCPUs (Intel Xeon)."]}}